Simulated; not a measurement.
{"formula": "BaMnB2O5", "space_group": "P2_1/c", "property": "effective masses", "method": {"name": "r²SCAN+U without spin–orbit coupling or phonons, as the bare bands' conductivity masses, averaged over each edge's carriers at 300 K", "program": "The DFT code and BoltzTraP2 26.3.1"}, "notes": ["A carrier's mass is the harmonic mean over directions.", "The distance to the next band is the least at one k-point, among the states within 0.1 eV of the edge.", "The moments are held in their order, which a real crystal may have lost at 300 K. Another order, even of nearly the same energy, can halve or double a heavy mass.", "Values are capped at 50 mₑ. A heavier mass is only rough, and the interpolation's noise can make it far too light.", "These masses can depend strongly on the U, and with the same U two codes differed by a quarter in one of our tests. Real carriers in such a crystal may hop as small polarons, which are left out.", "Coordinates of k are in the reciprocal axes of the conventional cell.", "The remaining notes are on the crystal's structure and ground state.", "In our tests on oxides of divalent Mn or Ni, the gap in r²SCAN with a U was mostly too narrow, by up to 1.8 eV.", "r²SCAN+U can choose the wrong magnetic order, or give one to a crystal that really has none."], "caution": "Some of these results are doubtful; see the notes after them.", "structure": {"cell": {"a": 8.295, "b": 8.669, "c": 6.522, "beta": 92.75}, "sites": [["Ba", "4e", 0.1494, 0.0804, 0.2241], ["Mn", "4e", 0.4682, 0.6882, 0.4704], ["B", "4e", 0.1792, 0.7171, 0.1461], ["B", "4e", 0.2954, 0.0509, 0.6986], ["O", "4e", 0.0456, 0.7019, 0.5942], ["O", "4e", 0.1737, 0.5538, 0.1231], ["O", "4e", 0.3232, 0.7184, 0.719], ["O", "4e", 0.3304, 0.1693, 0.5727], ["O", "4e", 0.3606, 0.0298, 0.8908]], "relaxed_in": "r²SCAN+U (U = 1.7 eV on Mn)", "starting_structure": "a calculated one from the Materials Cloud three-dimensional crystals database, as copied in the data set Massive Atomic Diversity"}, "values": {"electron_mass_mₑ": 0.64, "electron_masses_by_direction_mₑ": {"at 28° from a": 0.57, "along b": 0.65, "at 28° from the normal to the ab plane": 0.7}, "electron_density_of_states_mass_mₑ": 0.62, "effective_density_of_conduction_states_at_300_K_per_cm3": 1.2e+19, "conduction_bottom_at": "Γ", "distance_to_the_next_conduction_band_of_its_spin_eV": 0.78, "hole_mass_mₑ": "over 50", "hole_masses_by_direction_mₑ": {"along c": 48, "along b": 49, "normal to the bc plane": "over 50"}, "hole_density_of_states_mass_mₑ": 17, "effective_density_of_valence_states_at_300_K_per_cm3": 1.7e+21, "valence_top_at": "zone-boundary point k = (0.5, 0.5, 0)", "distance_to_the_next_valence_band_of_its_spin_eV": 0.39}, "ground_state": {"method": "r²SCAN+U", "program": "dft", "energy_above_hull_meV_per_atom": 0, "magnetic_order": "antiferromagnetic"}, "notes_on_the_results": {"notes": ["Holes, whose edge lies at the zone-boundary point k = (0.5, 0.5, 0): 48.1 mₑ along c, 48.9 along b and 280 normal to the bc plane, with a harmonic mean of 67. Their density-of-states mass, with all bands and valleys, is 16.6 mₑ. At the edge's own wavevector, the next band of its spin lies 0.49 eV lower. Among the states within 0.1 eV of the edge, that vertical distance falls to about 0.39 eV."], "on_the_method": {"known_error": "We have no test on magnets or on bands as narrow as its holes', whose masses depend strongly on the functional and the U, and whose real carriers often hop as small polarons."}}, "run_times": {"this_property": ["r²SCAN+U single point with band energies, 5 runs (36 atoms, 90 k-points, spin-polarised): from 94 s (bands at 61 k-points) to 4.3 min (bands at 205 k-points) on 16 vCPUs (AMD EPYC), summing to 16 min.", "BoltzTraP2, band interpolation and Boltzmann transport (36 atoms, 6 bands, 488 irreducible k-points): 4 s on 4 vCPUs (AMD EPYC).", "Together these used 4.3 vCPU-hours."]}}